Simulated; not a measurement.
{"formula": "SrB2O4", "space_group": "P2_1/c", "property": "spin–orbit splittings at the band edges", "method": {"name": "r²SCAN with spin–orbit coupling", "program": "dft", "known_error": "In our tests on 11 semiconductors with no atom heavier than tellurium, r²SCAN's split-off energies were typically 5% under the measured ones (in Carrier and Wei, arXiv:cond-mat/0403409), while its gaps are usually too narrow, and its spin splittings have had only one test against measurement (Sakano et al., arXiv:1205.3005)."}, "notes": ["The bands, and so the gap, were made self-consistent with spin–orbit coupling, with no atom moved.", "The crystal has an inversion, which with time reversal keeps every level twofold, so no band's spins are split.", "Coordinates of k are in the reciprocal axes of the conventional cell.", "The remaining notes are on the crystal's structure and ground state.", "The gap in r²SCAN is typically 20 to 30% too narrow, by our tests."], "values": {"r²SCAN_gap_without_the_coupling_eV": 6.97, "r²SCAN_gap_with_the_coupling_eV": 6.97, "valence_top_at": "near k = (0.06, 0, −0.48)", "conduction_bottom_at": "Γ", "valence_spin_splitting_meV": 0, "valence_spin_splitting_coefficient_α_eV_Å": 0, "conduction_spin_splitting_meV": 0, "conduction_spin_splitting_coefficient_α_eV_Å": 0}, "structure": {"cell": {"a": 5.369, "b": 11.353, "c": 4.893, "beta": 108.97}, "sites": [["Sr", "4e", 0.1872, 0.1037, 0.3277], ["B", "4e", 0.2711, 0.7289, 0.8001], ["B", "4e", 0.4623, 0.5846, 0.5508], ["O", "4e", 0.1106, 0.7377, 0.9951], ["O", "4e", 0.2908, 0.0108, 0.8607], ["O", "4e", 0.3668, 0.6084, 0.7917], ["O", "4e", 0.4983, 0.69, 0.4071]], "relaxed_in": "r²SCAN", "starting_structure": "a guess, made by putting other elements into another crystal's structure, and relaxing or resizing it with learned potentials"}, "ground_state": {"method": "r²SCAN", "program": "dft", "energy_above_hull_meV_per_atom": 0, "magnetic_order": "none"}, "notes_on_the_results": {"notes": ["Without the coupling, neither edge is a threefold level that lies clear of the other bands, so no split-off energy is given."]}, "run_times": {"this_property": ["r²SCAN+SOC single point with band energies (28 atoms, 40 k-points, with a search for the band edges over many further k-points): 27 s on 16 vCPUs (AMD EPYC)."]}}